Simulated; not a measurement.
{"formula": "HgAuF5", "space_group": "P-1", "property": "electric field gradients and quadrupole couplings", "method": {"name": "r²SCAN+rVV10", "program": "dft", "known_error": "These runs use's own PAW data, which differ from the ground state's."}, "notes": ["The gradients are for atoms at rest. Vzz is the tensor's principal value of largest size. A coupling is the size of eQVzz/h, for the isotope's tabulated quadrupole moment Q (Stone, IAEA, INDC(NDS)-0833, 2021). A site's number counts its element's sites in the structure's order.", "Spin–orbit coupling is left out, which can move the gradients at and beside Hg and Au. In our tests it moved some heavy elements' by next to nothing, and Bi's in Bi₂Se₃ by over half.", "We haven't compared a gradient at Hg with measurement, so the known error doesn't cover it.", "The remaining notes are on the crystal's structure and ground state.", "In our tests on compounds of Rh, Ir, Pd, Pt or Au with oxygen or a halogen, the gap in r²SCAN+rVV10 was typically 30 to 50% narrower than HSE06's, which may itself be too wide."], "values": {"sites": {"Hg": {"Vzz_1e21_V_per_m2": -27.8, "asymmetry": 0.14, "isotope": "201Hg", "quadrupole_coupling_size_MHz": 260, "highest_NQR_line_MHz": 131}, "Au": {"Vzz_1e21_V_per_m2": -15.0, "asymmetry": 0.54, "Vzz_axis": "at 90° to its shortest bond (to F)", "isotope": "197Au", "quadrupole_coupling_size_MHz": 198, "highest_NQR_line_MHz": 104}, "F1": {"Vzz_1e21_V_per_m2": 21.4, "asymmetry": 0.15}, "F2": {"Vzz_1e21_V_per_m2": 21.5, "asymmetry": 0.25}, "F3": {"Vzz_1e21_V_per_m2": 22.0, "asymmetry": 0.26}}}, "structure": {"cell": {"a": 4.267, "b": 4.87, "c": 4.632, "alpha": 79.86, "beta": 90.88, "gamma": 96.11}, "sites": [["Hg", "1a", 0, 0, 0], ["Au", "1h", 0.5, 0.5, 0.5], ["F", "1d", 0.5, 0, 0], ["F", "2i", 0.2166, 0.5089, 0.8185], ["F", "2i", 0.237, 0.1637, 0.455]], "relaxed_in": "r²SCAN+rVV10", "starting_structure": "a calculated one, made by putting other elements into a structure from the Materials Project or the Crystallography Open Database and relaxing it with the learned potential PET-OMat"}, "ground_state": {"method": "r²SCAN+rVV10", "program": "dft", "energy_above_hull_meV_per_atom": 22, "magnetic_order": "none"}, "notes_on_the_results": {"notes": ["By Löwdin's projections in the DFT code, Au's d orbitals hold 8.82 electrons, and dxy + dx²−y² − (dxz + dyz)/2 − dz² is −0.89, with z along the axis of Vzz. These counts move charge from anions to cations, so they compare only between sites with like neighbours, and to about 0.03 electron. A positive imbalance makes Vzz more positive, but uneven p orbitals, which aren't counted, often outweigh it.", "The gradient at Au is less sure than the known error says. Those of linear gold(I) were 11 to 38% too small, and those of square-planar gold(III) up to 1.9 mm/s off, most of all where the measured one is near zero."]}, "run_times": {"this_property": ["r²SCAN+rVV10 single point with electric field gradients (7 atoms, 420 k-points): 31 s on 4 vCPUs (Intel Xeon).", "r²SCAN+rVV10 single point (7 atoms, 420 k-points): 9 s on 16 vCPUs (Intel Xeon).", "Together these used 4.5 vCPU-minutes."]}}